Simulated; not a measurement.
{"formula": "SrPt3As", "space_group": "I4mm", "property": "plasma frequency and Fermi velocity", "method": {"name": "r²SCAN", "program": "The DFT code and BoltzTraP2 26.3.1", "known_error": "In our tests on 28 metals, its plasma frequencies missed the measured ones by 13% in the median and were mostly too high, most of all in the magnets Fe and FeSn, at 1.7 and 2.6 times the measured."}, "notes": ["BoltzTraP2 interpolated the bands from 187 irreducible k-points. The sums over the Fermi surface are at 300 K, without spin–orbit coupling. The plasma frequency is Drude's, unscreened. All electrons are taken to have one mean free path λ, which isn't calculated. Correlations that make electrons heavier are left out."], "values": {"plasma_frequency_eV": 3.48, "rms_fermi_velocity_1e5_m_per_s": 3.51, "resistivity_times_mean_free_path_1e-16_ohm_m2": 15.3, "lowest_plasma_frequency_eV": 3.27, "highest_plasma_frequency_eV": 3.86, "resistivity_times_mean_free_path_along_best_axis_1e-16_ohm_m2": 11.8, "resistivity_times_mean_free_path_along_worst_axis_1e-16_ohm_m2": 18.0}, "structure": {"cell": {"a": 4.161, "c": 11.121}, "sites": [["Sr", "2a", 0, 0, 0], ["Pt", "2a", 0, 0, 0.4161], ["Pt", "4b", 0, 0.5, 0.2502], ["As", "2a", 0, 0, 0.629]], "relaxed_in": "r²SCAN", "starting_structure": "a calculated one from the Alexandria database"}, "ground_state": {"method": "r²SCAN", "program": "dft", "energy_above_hull_meV_per_atom": 55, "magnetic_order": "none"}, "notes_on_the_results": {"notes": ["The plasma frequency is 3.27 eV in the ab plane and 3.86 along c, with a root mean square of 3.48. On their own k-mesh, these sums have 0.72 states per eV and atom at the Fermi level.", "The resistivity times λ is 18.0 × 10⁻¹⁶ Ω m² in the ab plane and 11.8 along c, with a harmonic mean of 15.3."]}, "run_times": {"this_property": ["r²SCAN single point with band energies, 3 runs (5 atoms, 512 k-points): from 22 s (bands at 89 k-points) to 48 s (bands at 320 k-points) on 4 vCPUs (Intel Xeon), summing to 1.7 min.", "BoltzTraP2, band interpolation and Boltzmann transport, 2 runs (5 atoms, 3 bands): 5 s (89 irreducible k-points) and 6 s (187 irreducible k-points) on 4 vCPUs (Intel Xeon).", "Together these used 7.7 vCPU-minutes."]}}